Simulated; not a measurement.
{"title": "CH₃* → CH₂* + H*, at two bonded surface atoms (Ga–CH₃ and N–H) on GaN(10-10)", "sort": "decomposition of an adsorbed fragment", "process": "epitaxy on GaN from the vapour, or its doping, pretreatment or contamination", "equation": "CH₃* → CH₂* + H*", "surface": "GaN(10-10): the unreconstructed m-plane. It is clean but for the reacting site. The site is two bonded surface atoms (Ga and N), of which the first bears CH₃ and the second H. In the equation, * marks a group on the surface.", "series": [{"series": "decomposition of an adsorbed fragment, as the reaction changes (crystal: GaN; face: (10-10); cover of the other sites: none; site: two bonded surface atoms; other atom's group: H)", "what_changes": "the reaction", "here": "CH₃* → CH₂* + H*, at two bonded surface atoms (Ga–CH₃ and N–H)"}, {"series": "decomposition of an adsorbed fragment, as the crystal changes (reaction: CH₃* → CH₂* + H*; face: (10-10); cover of the other sites: none; site: two bonded surface atoms; other atom's group: H)", "what_changes": "the crystal", "here": "GaN, at two bonded surface atoms (Ga–CH₃ and N–H)"}, {"series": "decomposition of an adsorbed fragment, as the face changes (reaction: CH₃* → CH₂* + H*; crystal: GaN; cover of the other sites: none; other atom's group: H; at two bonded surface atoms (Ga–CH₃ and N–H))", "what_changes": "the face", "here": "(10-10)"}], "method": {"slab": "The slab has 6 atomic layers, and was built at the bulk's r²SCAN+rVV10 lattice constants. Its lowest two layers are held, as is the underside's ending of H. The top's reconstruction and cover were chosen, and weren't tested against others. For this record DFT relaxed all but the 48 held atoms of the slab's 117 (Ga₄₈CH₂₀N₄₈), in a periodic cell of 12.71 by 10.35 Å at 90° (1.32 nm²) that is 22.5 Å high.", "dft": "Plane-wave PAW DFT in our DFT code, with a cutoff of 510 eV (around which the plane waves fade out), a 2×2 mesh of k-points shifted from Γ by 0.5 and 0.5 of a step, Gaussian smearing of 0.02 eV and a dipole correction. Structures were converged on r²SCAN+rVV10's own forces, to 0.03 eV/Å unless a doubt says otherwise, by our optimiser, in which a learned potential only chooses the next point. Each energy is then a single point with a search for lower electronic states, magnetic ones included. The values in HSE06-D3(BJ), rev-vdW-DF2, RPBE and ωB97M-V are such single points on r²SCAN+rVV10's structures, and not those methods' own minima or saddles. RPBE has no dispersion term, so can put a state that dispersion binds, as it does a large adsorbed molecule, far too high.", "search": "Paths were searched with the potential PET-MAD (PET-MAD-S 1.6, learned from r²SCAN without spin), with D3(BJ) added. From 16 choices of reacting atoms it relaxed 102 poses with the bonds half made, tried to climb from 16 of them to saddles, and drove the bonds from 10 other starts, and found 4 paths, repeats included. The choices were of these sorts: the group's H moves to a surface N atom that is three or more bonds from its site, and its C atom bonds to a surface N atom that is bonded to its site; the group's H moves to a surface N atom that is three or more bonds from its site, and its C atom bonds to a surface Ga atom that is two bonds from its site; the group's H moves to a surface N atom that is three or more bonds from its site, and its C atom bonds to a surface N atom that is three or more bonds from its site; the group's H moves to a surface Ga atom that is two bonds from its site, and its C atom bonds to a surface N atom that is bonded to its site; the group's H moves to a surface Ga atom that is two bonds from its site, and its C atom bonds to a surface N atom that is three or more bonds from its site; the group's H moves to a surface Ga atom that is two bonds from its site, and its C atom bonds to a surface Ga atom that is two bonds from its site. 3 of the lowest paths were then tried in DFT. The record gives one that runs downhill from the gas if there is one, and otherwise the lowest, preferring those without side reactions. Each saddle has a negative curvature in DFT, and was followed down on both sides. A lower path, or another reaction altogether, may exist.", "zero_point_terms": "They are harmonic, from the vibrations of 11 atoms at and around the reacting bonds, with all the others held. Each is for r²SCAN+rVV10's own states, and needn't suit a method whose value is between others.", "warnings": "The optimiser's points go through the program's interface for dynamics, which can warn of a trajectory's energy whenever the search jumps to an unrelated structure. A real change of electronic state at a given structure shows against its single point, and is then listed as a doubt."}, "known_errors": ["This sort of step missed our check against measurements. Against a barrier that we estimated from the measured lifetime of SiH₃ on Si(001) and an assumed prefactor, with zero-point terms added and the lowest of our mechanisms, r²SCAN+rVV10 was 0.34 eV too low (36% of its size). On the same structures the error was 0.34 eV (37%) in HSE06-D3(BJ), 0.53 eV (56%) in rev-vdW-DF2, 0.40 eV (43%) in RPBE.", "In 94 random steps of this kind, a second search with two to four times the tries found a path more than 0.1 eV lower, or one with no barrier, in 6, where barriers averaged 1.0 eV. Six slower ones hadn't ended, and neither search can find a mechanism that wasn't among its routes.", "On our structures, mostly of non-metals, VASP's single points repeated 133 of r²SCAN+rVV10's barriers to 0.008 eV on average (1% of their mean size), and 159 reaction energies to 0.012 eV (1%). A finer k-mesh moved such values by under 0.01 eV on average (under 1%), and by 0.17 eV at most.", "Energies are electronic ones, extrapolated to no smearing, with no zero-point, thermal or entropy terms and no spin–orbit coupling. They hold for this slab and coverage, and the slab's size wasn't varied for this case."], "reacting_bonds": {"site_and_mechanism": "the group's H moves to a surface N atom that is three or more bonds from its site, and its C atom bonds to a surface Ga atom that is two bonds from its site", "bonds_to_form": ["H117–N5", "C114–Ga1"], "bonds_to_break": ["C114–H117"]}, "outcome": "One saddle was found on the path.", "values": [{"quantity": "barrier", "definition": "The energy of the saddle less that of the surface before the step.", "eV": {"r²SCAN+rVV10": 2.32, "HSE06-D3(BJ)": 2.38, "rev-vdW-DF2": 2.24, "RPBE": 2.35, "ωB97M-V": 2.52}, "agreement": "The slab's 4 methods with dispersion span 0.28 eV, or 12% of r²SCAN+rVV10's value.", "zero_point_term_to_add_eV": {"r²SCAN+rVV10": -0.14}}, {"quantity": "reverse barrier", "definition": "The energy of the saddle less that of the path's end.", "eV": {"r²SCAN+rVV10": 2.16, "HSE06-D3(BJ)": 2.2, "rev-vdW-DF2": 2.13, "RPBE": 2.17, "ωB97M-V": 2.36}, "agreement": "The slab's 4 methods with dispersion span 0.23 eV, or 11% of r²SCAN+rVV10's value.", "zero_point_term_to_add_eV": {"r²SCAN+rVV10": -0.16}}, {"quantity": "reaction energy", "definition": "The energy of the path's end less that of the surface before the step. It's negative where the step releases energy. The product is the minimum in which this path ends, and may not be the lowest.", "eV": {"r²SCAN+rVV10": 0.16, "HSE06-D3(BJ)": 0.17, "rev-vdW-DF2": 0.1, "RPBE": 0.18, "ωB97M-V": 0.17}, "agreement": "The slab's 4 methods with dispersion agree on the sign, and span 0.07 eV, or 44% of r²SCAN+rVV10's value. RPBE, without dispersion, has the same sign as r²SCAN+rVV10.", "zero_point_term_to_add_eV": {"r²SCAN+rVV10": 0.02}}], "rate_constants": {"about": "log₁₀ of rates in s⁻¹ over one saddle at one site, by harmonic transition-state theory. Each takes its method's energies, and r²SCAN+rVV10's quantum vibrations of the atoms that the zero-point terms cover, with those under 50 cm⁻¹ raised to that. The spread is that of the methods with dispersion. It isn't the whole error, since tunnelling, other paths, anharmonic motion and the other atoms' entropy are left out. None is given where a barrier is too low for the theory, or from a molecule that the method binds by under 3kT. They haven't been checked against measurements, and aren't rates of growth or etching.", "tables": [{"of": "From the surface before the step over the saddle.", "rates": [{"celsius": 700, "log10_per_second": {"r²SCAN+rVV10": 1.0, "HSE06-D3(BJ)": 0.7, "rev-vdW-DF2": 1.4, "RPBE": 0.8, "ωB97M-V": -0.1}, "spread_in_decades": 1.5}, {"celsius": 900, "log10_per_second": {"r²SCAN+rVV10": 3.0, "HSE06-D3(BJ)": 2.7, "rev-vdW-DF2": 3.3, "RPBE": 2.8, "ωB97M-V": 2.1}, "spread_in_decades": 1.2}, {"celsius": 1100, "log10_per_second": {"r²SCAN+rVV10": 4.3, "HSE06-D3(BJ)": 4.1, "rev-vdW-DF2": 4.6, "RPBE": 4.2, "ωB97M-V": 3.6}, "spread_in_decades": 1.0}]}, {"of": "Backwards from the path's end over the saddle.", "rates": [{"celsius": 700, "log10_per_second": {"r²SCAN+rVV10": 2.8, "HSE06-D3(BJ)": 2.6, "rev-vdW-DF2": 3.0, "RPBE": 2.8, "ωB97M-V": 1.8}, "spread_in_decades": 1.2}, {"celsius": 900, "log10_per_second": {"r²SCAN+rVV10": 4.7, "HSE06-D3(BJ)": 4.5, "rev-vdW-DF2": 4.8, "RPBE": 4.6, "ωB97M-V": 3.8}, "spread_in_decades": 1.0}, {"celsius": 1100, "log10_per_second": {"r²SCAN+rVV10": 6.0, "HSE06-D3(BJ)": 5.8, "rev-vdW-DF2": 6.1, "RPBE": 5.9, "ωB97M-V": 5.2}, "spread_in_decades": 0.9}]}]}, "notes": ["A separate search over sites and conformers found no product of this equation alone that lies more than 0.05 eV below this path's."], "states": {"about": "All of these are r²SCAN+rVV10's, unless a key names another method. An atom's number is its place in the cell, and a bonded neighbour is any atom within about 1.3 times the sum of the covalent radii, which at a saddle can be a mere contact. Energies count from the surface before the step, with any arriving gas far away. An imaginary wavenumber is from DFT's curvature along a direction that the optimiser's model gave, so its size is a lower limit. Stiff vibrations are the harmonic ones above 1300 cm⁻¹, of the atoms around the reacting bonds alone. A slab's gap and edges are those of the whole thin slab at its k-points, surface states and underside included, so they aren't the material's own. Those points omit Γ, so they can overstate even the slab's gap, and serve only to compare states. The dipole is the whole cell's, and is positive where its positive end is on top.", "in_order": [{"state": "the surface before the step", "is": "a minimum", "energy_eV": 0.0, "lengths_Å": {"H117–N5": 3.99, "C114–Ga1": 3.98, "C114–H117": 1.09}, "stiff_vibrations_per_cm": [1451, 1462, 3017, 3086, 3127], "bonded_neighbours_Å": {"Ga1": "N5 1.82, N22 1.89, N21 1.90", "N5": "Ga1 1.82, Ga26 1.88, Ga25 1.89", "C114": "H115 1.09, H117 1.09, H116 1.09, Ga2 1.95", "H117": "C114 1.09"}, "bader_charges_e": {"Ga1": 1.55, "N5": -1.6, "C114": -0.42, "H117": -0.01}, "gap_eV": {"r²SCAN+rVV10": 2.69, "HSE06-D3(BJ)": 3.51}, "band_edges_from_the_vacuum_eV": {"r²SCAN+rVV10": {"highest_filled": -5.79, "lowest_empty": -3.1}, "HSE06-D3(BJ)": {"highest_filled": -6.22, "lowest_empty": -2.71}}, "dipole_e_Å": 0.22}, {"state": "the path's start", "is": "a minimum", "energy_eV": 0.0, "lengths_Å": {"H117–N5": 3.94, "C114–Ga1": 3.94, "C114–H117": 1.09}}, {"state": "the saddle", "is": "a saddle", "energy_eV": 2.32, "lengths_Å": {"H117–N5": 1.39, "C114–Ga1": 2.29, "C114–H117": 1.52}, "angles_deg": {"C114–H117–N5": 153, "H117–C114–Ga1": 53}, "imaginary_wavenumber_per_cm": 1721, "stiff_vibrations_per_cm": [1364, 1632, 2990, 3055], "bonded_neighbours_Å": {"Ga1": "H117 1.83, N22 1.89, N21 1.92, N5 1.93, C114 2.29", "N5": "Ga26 1.89, Ga25 1.92, Ga1 1.93", "C114": "H116 1.10, H115 1.10, Ga2 2.02, Ga1 2.29", "H117": "Ga1 1.83"}, "bader_charges_e": {"Ga1": 1.63, "N5": -1.6, "C114": -0.78, "H117": 0.33}, "gap_eV": {"r²SCAN+rVV10": 2.62, "HSE06-D3(BJ)": 3.38}, "dipole_e_Å": 0.29}, {"state": "the path's end", "is": "a minimum", "energy_eV": 0.16, "lengths_Å": {"H117–N5": 1.02, "C114–Ga1": 2.04, "C114–H117": 3.09}, "stiff_vibrations_per_cm": [1385, 3045, 3113, 3451], "bonded_neighbours_Å": {"Ga1": "N22 1.95, N5 2.01, N21 2.03, C114 2.04", "N5": "H117 1.02, Ga26 1.93, Ga25 1.94, Ga1 2.01", "C114": "H115 1.09, H116 1.09, Ga1 2.04, Ga2 2.04", "H117": "N5 1.02"}, "bader_charges_e": {"Ga1": 1.51, "N5": -1.48, "C114": -0.74, "H117": 0.35}, "gap_eV": {"r²SCAN+rVV10": 2.64, "HSE06-D3(BJ)": 3.44}, "dipole_e_Å": 0.35}]}, "structures": {"about": "Positions in Å of the reacting groups and the atoms that hold them, with the vacuum along +z. The slab is periodic in its plane, so two bonded atoms may be printed a cell apart. The minima and saddles are r²SCAN+rVV10's.", "the path's start": "Ga1 1.61 2.71 13.63; Ga2 4.76 2.52 14.05; N5 1.60 4.51 13.90; N21 0.00 1.91 13.00; N22 3.20 1.93 13.00; Ga25 0.00 5.13 13.10; Ga26 3.14 5.12 13.02; C114 4.73 2.05 15.95; H115 4.67 0.97 16.07; H116 5.63 2.41 16.46; H117 3.86 2.51 16.43", "the saddle": "Ga1 1.68 2.55 13.74; Ga2 4.56 2.58 14.05; N5 1.66 4.47 13.93; N21 0.01 1.90 13.04; N22 3.19 1.88 12.82; Ga25 0.03 5.11 13.14; Ga26 3.15 5.13 12.97; C114 3.15 2.63 15.49; H115 2.85 1.61 15.78; H116 3.31 3.17 16.44; H117 2.28 3.77 14.96", "the path's end": "Ga1 1.79 2.50 14.05; Ga2 4.56 2.50 14.05; N5 1.60 4.49 13.86; N21 0.08 1.94 13.10; N22 3.18 1.91 12.81; Ga25 -0.03 5.12 13.04; Ga26 3.18 5.12 12.96; C114 3.18 2.25 15.51; H115 3.18 1.23 15.91; H116 3.18 2.95 16.35; H117 1.62 4.83 14.83"}, "run_times": ["relaxations with the learned potential PET-MAD and D3(BJ) (117 atoms): 31 s on 8 vCPUs (Intel Xeon).", "search for the step's paths with the learned potential PET-MAD and D3(BJ) (117 atoms): 2,827 s on 16 vCPUs (AMD EPYC).", "r²SCAN+rVV10 relaxation in our DFT code, with the learned potential PET-MAD choosing the steps, 3 runs (117 atoms): 88 to 556 s each on 16 vCPUs (AMD EPYC 9755, Intel Xeon).", "r²SCAN+rVV10 single point in our DFT code, with a search for lower electronic states, 6 runs (117 atoms): 107 to 328 s each on 16 vCPUs (AMD EPYC, Intel Xeon).", "r²SCAN+rVV10 search for saddles and their ends in our DFT code, with the learned potential PET-MAD choosing the steps (117 atoms): 5,048 s on 16 vCPUs (Intel Xeon).", "rev-vdW-DF2 single point in our DFT code, with a search for lower electronic states (117 atoms): 126 s on 16 vCPUs (Intel Xeon).", "RPBE single point in our DFT code, with a search for lower electronic states (117 atoms): 94 s on 16 vCPUs (AMD EPYC).", "HSE06-D3(BJ) single point in our DFT code, with a search for lower electronic states (117 atoms): 1,976 s on 16 vCPUs (Intel Xeon).", "ωB97M-V single point in our DFT code, with a search for lower electronic states (117 atoms): 2,428 s on 16 vCPUs (AMD EPYC).", "rev-vdW-DF2 single points on 2 structures in our DFT code, with a search for lower electronic states (117 atoms): 255 s on 16 vCPUs (Intel Xeon).", "RPBE single points on 2 structures in our DFT code, with a search for lower electronic states (117 atoms): 190 s on 16 vCPUs (Intel Xeon).", "HSE06-D3(BJ) single points on 2 structures in our DFT code, with a search for lower electronic states (117 atoms): 1,849 s on 16 vCPUs (Intel Xeon).", "ωB97M-V single points on 2 structures in our DFT code, with a search for lower electronic states (117 atoms): 5,134 s on 16 vCPUs (AMD EPYC).", "r²SCAN+rVV10 force constants by finite differences in our DFT code, 3 runs (117 atoms): 831 to 1,157 s each on 16 vCPUs (AMD EPYC, Intel Xeon).", "search for the lowest product with the learned potential PET-MAD and D3(BJ) (117 atoms): 471 s on 16 vCPUs (AMD EPYC)."]}